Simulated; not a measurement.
{"film": "PtSi", "face": "PtSi(011)", "precursor": "Pt(CH3)2(cod)", "co_reactants": ["SiH3CH3"], "abbreviations": {"cod": "1,5-cyclooctadiene, C8H12"}, "about": "A calculated cycle of thermal atomic layer deposition (ALD), in growth on one face of the film itself, so it says nothing of nucleation on another material. Its values are calculated, and use a measurement only where they say so. The precursor and the process may never have been tried, and volatility wasn't calculated. * marks an adsorbed species, (g) a gas and (s) a solid. Formulas show which atoms are joined, and no multiple bonds.", "caveat": "In rev-vdW-DF2's tests of this slab with Cl, CO and an adatom, a finer k-mesh than the energies' moved an energy of adsorption by up to 0.02 eV (1.4%), and more held layers by 0.11 eV (9.7%), where the percentages are of those energies' mean size.", "series": ["Thermal ALD on PtSi(011) with SiH3CH3, in which the metal's precursor changes", "Thermal ALD on PtSi(011) from Pt(CH3)2(cod), in which the co-reactant changes", "Thermal ALD from Pt(CH3)2(cod) and SiH3CH3, in which the film or its face changes"], "conditions": "Pt(CH3)2(cod) at 10 Pa for 2 s, then SiH3CH3 at 100 Pa for 10 s, each followed by 5 s in vacuum.", "method": {"slab": "The slab was cut from the crystal at rev-vdW-DF2's lattice (a = 5.657, b = 3.626, c = 5.967 Å), and is 8.2 Å thick, with its lowest 50% of atoms held and Si outermost. In rev-vdW-DF2 it had the lowest surface energy of 37 endings of 9 low-index faces that aren't polar, each in its smallest cell, at chemical potentials midway between those of the film's equilibria with its two neighbouring solids.", "dft": "Plane-wave PAW DFT in our DFT code. Each adsorbed fragment and each step was calculated alone on a slab about 11 to 14 Å wide. Learned potentials proposed poses and paths, and rev-vdW-DF2 gave the structures and the adsorbates' harmonic vibrations. r²SCAN+rVV10, optB88-vdW and RPBE are single points on those. optB88-vdW is close kin to rev-vdW-DF2, so their agreement shows little. RPBE has no dispersion, and can leave a molecule unbound on those structures, which acts as a false barrier to its landing, so its kinetics means little for bulky precursors.", "network": "The steps were listed by rule: the loss of each ligand, the scissions of small fragments, chosen transfers of H and of ligands, and the ways to volatile products. A step outside that list may be faster. A metal complex or silane that any of our cycles doses is taken only in the pose in which it lands, even where a step makes it on the face. Some have a form that is lower by 0.2 to about 2 eV, so such a step can be far too slow. A larger ligand breaks down only by the one or two routes that a rough search with the learned potential PET-MAD found easiest, and takes H in one order. That choice matters: for one Ru precursor, adding other cycles' carbon fragments cut the growth 7 to 600 times, and the precursor's own deposition thousands of times.", "rates": "Harmonic transition-state theory, on the adsorbates' own modes less a saddle's lowest, with those under 50 cm⁻¹ raised to that, and ideal gases with their full entropy. There's no tunnelling, and equivalent paths count once. Diffusion and a molecule's landing in its adsorbed state are assumed to have no barrier. An atom joins or leaves a solid, with no barrier, as a bare adatom. On a flat face a lone one usually lies well above the solid, so the last ligand may leave more easily at a real step or island. A metal atom can also do so with one of the face's O, as at a kink, and in a further run with one halogen. Either can give etching, which may or may not be real. Where DFT's layers of a compound film's own elements, or of Al or Zn, gather into islands, atoms also pass straight between those and the solids, which can speed etching as well as growth, though a step's values are a lone adatom's. Other atoms first have to leave theirs.", "simulation": "Our own mean-field rate equations, with 15 sites a nm² and nothing fitted to measurements, ran from the clean face for up to 100 cycles. Residues can go on building up for thousands, so even a growth that isn't marked as still changing may later fall, or stop. By-products never return, one with a metal, Si or B but no C or H leaves no faster than its vapour pressure in that functional allows (where it isn't also a reactant, and the calculated solids and 100 Pa of O2 can make it up; RPBE's is often many powers of ten above the others', and can give false etching), and the face keeps its structure. In a cycle, residues stay on top and block the face, and a solid that their chemical potentials favour is only noted. The precursor was also run by itself, on the steps that all its cycles on this face share, and once more with its metal's carbides, nitrides, oxides and phosphides free to grow and one atomic layer of the film within reach. Any carbon of its own can also become graphite, with no barrier, in a third such run, and in no other. In those three its own O, and its N except on a nitride, are crowded as its other fragments are. No other solid has a surface of its own, so the model can miss the growth of an oxide that ends a real window. The cycles ended sooner only where they repeated exactly, or were very slow to integrate. Any others are marked as still changing if their deposit varied by over 5% plus 0.005 atoms a nm² in the last 30, unless they swing. A swing's mean can depend on the time steps. The metal and each calculated compound of the film's two elements can grow, with no barrier to nucleation or to mixing, though a bare metal atom reaches a compound only through its pure solid, and one atomic layer of the earlier film can react in each cycle, or in the whole of a reactant's run by itself. Many windows rest on that depth. Pt2Si3 is left out, as it's unstable to PtSi and Si at 300 °C in all four functionals. Si or B that nothing takes up stays adsorbed, so its dose limits itself by assumption. Bare foreign adatoms that are under 1e-20 a site name no solid, unless the face also holds islands of them, or bare carbon chains.", "crowding": "A fragment's binding weakens as in DFT's layers of it, or of one with the same two or more atoms other than H, and steeply beyond the densest, which a small cell can make too sharp for a large ligand. Any other, and NH3, is raised by the layer's spreading pressure times its van der Waals footprint, and if it's volatile by at most its binding. Any attraction in DFT's layers is left out, unless single atoms gather into islands. A gas with a calculated vapour pressure counts as volatile above 1e-4 Pa, a sharp switch that can itself start or stop the growth. Only this cycle's own layers lend their curves, so another cycle on this face may crowd the same fragment differently. A molecule that may lie on top of the layer takes almost no room, so one that evaporates slowly can pile up past a layer. A metal complex's saddle is raised as its reactants are, and any other by the mean of its two sides. There are no hydrogen bonds between unlike species, so NH3 and H2O are hindered too much. In 5678 of our rev-vdW-DF2 calculations of a fragment or a saddle in a layer of another, made after this rule was chosen, the mean rise was 0.52 eV, and 0.80 eV by this rule, whose mean error was 0.50 eV (77% of the rises' mean size). 40% of those layers were of O, CO, Cl or F, and 75% on pure metals. A full layer can jam, since a step's products need their whole size in it, which can give a false lack of growth. Growth can be very sensitive to those sizes: making one residue 7% smaller cut one cycle's a hundredfold, and giving fragments that differ only in H their own sizes, in place of one, moved some onsets by over 200 K, in several functionals alike. The model also assumes that H crowds only H, that bare metal atoms crowd only each other, that a co-reactant's own O, N, halogen, Si, B, Al or Zn species crowd only each other (but for O beside a halide or oxide precursor), and that all the rest crowd each other. In DFT's layers those groups do crowd each other. The assumption stands in for a real layer's defects and for reactions on top of it, so the groups' amounts can add up to more than a real face holds. One further run has a single group. Where a layer was calculated in two cells, and its lone fragment binds more strongly in the wider one than in the narrower, that gain is left out, as is any smaller repulsion."}, "checks_against_measurements": ["This model missed our pass mark against published processes (70% of each outcome right, and temperatures within 50 K, better than guessing their median and 75% in order). So did an earlier version, whose cases guided its changes. It ran at its own doses, on flat faces, and is fitted to no case, but wasn't built blind to any. Growth counted, self-limited or not, at any temperature that the paper tried, unless one foreign solid stayed favoured. The figures are rev-vdW-DF2's. Its new cases are too few for a pass. Of 6 processes that grew the metal, it grew it in 3, but all of those are just old cases with one more dose. In 6 that grew an oxide or a nitride, it grew no metal, but nothing else either. For 7 precursors, its temperatures of decomposition were a mean 219 K from the published ones (42% of the absolute temperature; +162 K with its sign), or 120 K (23%; +40 K) if their carbon can become graphite, against 85 K for guessing their median. Many of the published ones are only upper bounds, and one is disputed. On the old cases, which are no test of the changes, it grew the metal in 19 of the 24 that did (RPBE in 4, and rev-vdW-DF2 in 2 if every adsorbate crowds every other), and wrongly in 3 of the 11 that didn't. It was off by 78 K (16%; +58 K) in 18 lowest reported temperatures of growth, against 47 K for guessing, and by 267 K (50%; +255 K) in 8 of decomposition, or 126 K (24%; +37 K) with graphite, against 86 K. Temperatures outside 50 to 650 °C count as those ends, and without graphite 9 of the 15 precursors didn't decompose below 650 °C. Most of the processes that grew the metal burn the ligands of Ru, Rh or Ir, and none confirms the model's growth from a chloride, or of a silicide or an aluminide.", "Against the tabulated enthalpies of 26 whole reactions of 12 precursors (halides, carbonyls and RuO₄), for each molecule of precursor, the mean absolute error was 1.57 eV (47% of the mean size) in rev-vdW-DF2, 1.59 (47%) in r²SCAN+rVV10, 1.94 (57%) in optB88-vdW and 1.76 (52%) in RPBE. Every one was too far uphill in every method, so the methods' spread doesn't show this error. VASP repeated three of them in all but RPBE, and was a further 0.05 to 0.36 eV uphill (2% to 13% of the error). In rev-vdW-DF2, 93 differences between them of over 0.3 eV (5.1 on average) were 15% off, and 95% had the right sign. So rev-vdW-DF2 missed our pass mark (0.5 eV and 15%). For 3 that burn two precursors' ligands, the mean absolute error was 5.53 eV (8.9% of the mean size) in rev-vdW-DF2, 4.46 (7.1%) in r²SCAN+rVV10, 5.67 (9.1%) in optB88-vdW and 4.88 (7.8%) in RPBE. So rev-vdW-DF2 missed our pass mark (the same).", "Against 15 barriers of small molecules on Ru, Rh, Ir and NiAl, derived from measurements (three are those of functionals that match molecular beams, one of them RPBE), the mean absolute error was 0.41 eV (46% of the mean size) in rev-vdW-DF2, 0.50 (55%) in r²SCAN+rVV10, 0.35 (39%) in optB88-vdW and 0.16 (18%) in RPBE. On average rev-vdW-DF2 put the 7 from the gas 0.56 eV (77%) too low, the 5 splittings on the surface 0.29 eV (31%) too low and the 3 recombinations 0.28 eV (22%) too high. In rev-vdW-DF2, 29 differences between them of over 0.2 eV (0.87 on average) were 58% off, and 86% had the right sign. So rev-vdW-DF2 missed our pass mark (0.2 eV and 25%, with differences under 50% off and 85% right in sign). RPBE met it. Trends between faces are barely tested. No measured case had a halogen, a precursor or a large ligand, or was on Mo or a silicide.", "Against 9 binding energies of H, O and small molecules on Ru, Rh and Ir, derived from measurements, the mean absolute error was 0.33 eV (29% of the mean size) in rev-vdW-DF2, 0.49 (43%) in r²SCAN+rVV10, 0.33 (29%) in optB88-vdW and 0.29 (25%) in RPBE. In rev-vdW-DF2, all of them were too strong. RPBE's error is mostly that of NH₃ and two alkanes, which it binds too weakly or not at all. In rev-vdW-DF2, 7 differences between them of over 0.2 eV (0.61 on average) were 25% off, and 100% had the right sign. So rev-vdW-DF2 missed our pass mark (0.2 eV and 25%, with differences under 50% off and 85% right in sign). Trends between faces are barely tested. No measured case had a halogen, a precursor or a large ligand, or was on Mo or a compound."], "this_network": {"fragments": 59, "steps": {"with a saddle": 79, "with no saddle on their lowest proposed path": 1, "with an estimated top": 1}, "layers": 11}, "how_steps_are_given": "Each functional's list is the reaction energy and the barrier (electronic, in eV), and log10 of the rate constant per second at 200, 300 and 400 °C. All are for the bare face, and count from reactants that lie apart, so crowding changes them. A rate is the constant times each reactant's coverage, and a landing's is for one site at its dose's pressure. The bonds and the prefactor are rev-vdW-DF2's, and the prefactor goes with the electronic barrier at 300 °C. The lists of fastest steps rank only scissions, chosen transfers and desorption, and not additions or most other reverse steps, which may be faster.", "cycle": {"simulation": "rev-vdW-DF2's at 625 °C", "outcome": "self-limited growth, with solid C favoured", "its last cycle's balance for each Pt atom, to two figures, without traces but with side reactions, which an endless supply of gas can make huge": "Pt(CH3)2(cod)(g) + SiH3CH3(g) → 0.99 PtSi(s) + 0.49 C2H4(g) + 4 C2H2(g) + 4.1 H2(g) + 2 CH3(g)", "route": "One closed route along that cycle's net flows, for one unit of PtSi. Others run beside it, so its net reaction needn't be the balance.", "net": {"reaction": "Pt(CH3)2(cod)(g) + SiH3CH3(g) → PtSi(s) + 11/2 C2H2(g) + 13/2 H2(g)", "electronic energy, and free energy at 200, 300 and 400 °C with each gas at 1 bar, in eV": {"rev-vdW-DF2": [13.11, 4.76, 3.33, 1.89], "r²SCAN+rVV10": [14.16, 5.81, 4.39, 2.95], "optB88-vdW": [12.9, 4.55, 3.13, 1.68], "RPBE": [12.09, 3.74, 2.31, 0.87]}, "agreement": "The functionals agree on the sign at 300 °C, where they differ by up to 2.08 eV, or 63% of its mean size.", "by_other_methods": {"about": "Enthalpy at 298 K, partly from measurement. The gases and the solid's free atoms are in each method, in Gaussians, with rev-vdW-DF2's vibrations. The atoms condense by their elements' measured enthalpies of sublimation (CRC Handbook, 2000), and a compound forms from its elements in rev-vdW-DF2. It has no spin–orbit coupling, whose lowering of a heavy atom would put deposition further downhill. No rate or simulation uses it. Against the tabulated enthalpies of 12 reductions of gaseous halides and oxides by H₂, the mean absolute error was 0.46 eV (20% of the mean size) in ωB97M-V, 0.55 (23%) in ωB97M(2) and 0.35 (15%) in CCSD(T). So ωB97M-V missed our pass mark (0.5 eV and 15%). On the 26 reactions by which the slabs' methods were checked, the mean absolute error was 0.72 eV (21% of the mean size) in ωB97M-V, 0.85 (25%) in ωB97M(2) and 0.32 (9.4%) in CCSD(T). On the 3 that burn ligands, the mean absolute error was 1.68 eV (2.7% of the mean size) in ωB97M-V, 1.68 (2.7%) in ωB97M(2) and 0.32 (2.1%) in CCSD(T) (on the 1 that gave a value). No scored case had Rh or Ir.", "enthalpy_at_25_°C_eV": {"CCSD(T)": 10.78, "ωB97M-V": 11.09, "ωB97M(2)": 11.4}}}, "doses": [{"dose": "Pt(CH3)2(cod)", "sum": "Pt(CH3)2(cod)(g) + Si* → PtSi(s) + CH2CCHCHCHCHCC* + C2H2(g) + 5 H2(g)", "steps": [{"step": "Pt(CH3)2(cod)(g) → Pt(CH3)2(cod)*", "rev-vdW-DF2": [-2.03, 0.0, 3.6, 3.6, 3.6], "r²SCAN+rVV10": [-2.5, 0.0, 3.6, 3.6, 3.6], "optB88-vdW": [-2.13, 0.0, 3.6, 3.6, 3.6], "RPBE": [-0.22, 0.0, -0.1, -0.3, -0.5]}, {"step": "Pt(CH3)2(cod)* → Pt(CH3)(cod)* + CH3*, with no saddle by assumption", "note": "Many starts of Pt(CH3)2(cod)* fell apart as they relaxed on the learned potential PET-MAD, so the simulation lets it split and rejoin with no saddle, beside any path that has one. DFT didn't test that.", "reaction_energy_eV": {"rev-vdW-DF2": -1.43, "r²SCAN+rVV10": -1.63, "optB88-vdW": -1.37, "RPBE": -1.61}}, {"step": "Pt(CH3)(cod)* → Pt(cod)* + CH3*", "rev-vdW-DF2": [-1.39, 0.36, 8.8, 9.4, 9.8], "r²SCAN+rVV10": [-1.54, 0.34, 8.9, 9.5, 9.9], "optB88-vdW": [-1.31, 0.41, 8.2, 9.0, 9.5], "RPBE": [-1.76, 0.41, 8.2, 8.9, 9.4], "bonds_at_the_saddle": "Pt–C 2.40 Å", "log10_prefactor": 12.5}, {"step": "Pt(cod)* → Pt(cyclo[CH2CH2CHCHCH2CHCHCH])* + H*", "rev-vdW-DF2": [-0.63, 1.13, 2.1, 3.9, 5.1], "r²SCAN+rVV10": [-0.8, 1.22, 1.1, 3.0, 4.4], "optB88-vdW": [-0.61, 1.12, 2.2, 3.9, 5.2], "RPBE": [-0.06, 1.61, -3.0, -0.3, 1.6], "bonds_at_the_saddle": "C–H 1.59 Å", "log10_prefactor": 13.8}, {"step": "Pt(cyclo[CH2CH2CHCHCH2CHCHCH])* → Pt* + cyclo[CH2CH2CHCHCH2CHCHCH]*", "note": "Its lowest proposed path only rose, with no saddle, so the barrier is a lower bound for that path.", "rev-vdW-DF2": [0.73, 1.35, 0.6, 2.9, 4.6], "r²SCAN+rVV10": [0.76, 1.38, 0.2, 2.6, 4.3], "optB88-vdW": [0.65, 1.27, 1.4, 3.6, 5.1], "RPBE": [0.81, 1.11, 3.1, 5.0, 6.3], "log10_prefactor": 14.7}, {"step": "cyclo[CH2CH2CHCHCH2CHCHCH]* → cyclo[CH2CHCHCHCH2CHCHCH]* + H*", "rev-vdW-DF2": [-0.27, 0.88, 6.3, 7.7, 8.7], "r²SCAN+rVV10": [-0.4, 0.92, 5.9, 7.4, 8.4], "optB88-vdW": [-0.31, 0.89, 6.2, 7.6, 8.6], "RPBE": [-0.41, 0.8, 7.2, 8.5, 9.4], "bonds_at_the_saddle": "C–H 1.44 Å", "log10_prefactor": 15.5}, {"step": "cyclo[CH2CHCHCHCH2CHCHCH]* → cyclo[CH2CHCHCHCHCHCHCH]* + H*", "rev-vdW-DF2": [0.1, 0.84, 5.3, 6.6, 7.5], "r²SCAN+rVV10": [0.05, 0.85, 5.2, 6.5, 7.4], "optB88-vdW": [0.13, 0.85, 5.2, 6.5, 7.4], "RPBE": [0.16, 0.74, 6.3, 7.4, 8.2], "bonds_at_the_saddle": "C–H 1.49 Å", "log10_prefactor": 14.0}, {"step": "cyclo[CH2CHCHCHCHCHCHCH]* → cyclo[CCH2CHCHCHCHCHCH]* + H*", "rev-vdW-DF2": [-0.25, 1.1, 3.6, 5.4, 6.7], "r²SCAN+rVV10": [-0.38, 1.17, 2.9, 4.8, 6.2], "optB88-vdW": [-0.32, 1.11, 3.5, 5.3, 6.6], "RPBE": [-0.68, 0.7, 7.9, 8.9, 9.7], "bonds_at_the_saddle": "C–H 1.50 Å", "log10_prefactor": 15.1}, {"step": "cyclo[CCH2CHCHCHCHCHCH]* → cyclo[CCH2CCHCHCHCHCH]* + H*", "rev-vdW-DF2": [0.36, 1.55, -1.9, 0.7, 2.6], "r²SCAN+rVV10": [0.29, 1.66, -3.1, -0.3, 1.7], "optB88-vdW": [0.35, 1.61, -2.6, 0.2, 2.1], "RPBE": [0.27, 1.51, -1.5, 1.0, 2.8], "bonds_at_the_saddle": "C–H 1.76 Å", "log10_prefactor": 14.3}, {"step": "cyclo[CCH2CCHCHCHCHCH]* → cyclo[CCCH2CCHCHCHCH]* + H*", "rev-vdW-DF2": [0.42, 1.26, 1.2, 3.3, 4.7], "r²SCAN+rVV10": [0.32, 1.27, 1.0, 3.1, 4.6], "optB88-vdW": [0.46, 1.28, 1.0, 3.1, 4.6], "RPBE": [0.84, 1.5, -1.4, 1.1, 2.9], "bonds_at_the_saddle": "C–H 1.70 Å", "log10_prefactor": 14.3}, {"step": "cyclo[CCCH2CCHCHCHCH]* → CH2CCHCHCHCHCC*", "rev-vdW-DF2": [-0.33, 0.55, 8.6, 9.6, 10.3], "r²SCAN+rVV10": [-0.47, 0.56, 8.5, 9.5, 10.3], "optB88-vdW": [-0.41, 0.45, 9.6, 10.5, 11.1], "RPBE": [-0.84, 0.04, 13.0, 13.1, 13.1], "bonds_at_the_saddle": "C–C 2.19 Å", "log10_prefactor": 14.4}, {"step": "CH3* → CH2* + H*", "times": "2", "rev-vdW-DF2": [0.87, 1.88, -6.5, -3.2, -0.9], "r²SCAN+rVV10": [0.83, 2.0, -7.8, -4.3, -1.8], "optB88-vdW": [0.9, 1.95, -7.2, -3.8, -1.4], "RPBE": [1.0, 2.07, -8.6, -4.9, -2.3], "bonds_at_the_saddle": "C–H 1.79 Å", "log10_prefactor": 13.3}, {"step": "CH2* → CH* + H*", "rev-vdW-DF2": [0.46, 1.82, -4.7, -1.5, 0.7], "r²SCAN+rVV10": [0.35, 1.89, -5.5, -2.2, 0.1], "optB88-vdW": [0.41, 1.85, -5.0, -1.8, 0.5], "RPBE": [0.46, 1.83, -4.8, -1.6, 0.6], "bonds_at_the_saddle": "C–H 1.88 Å", "log10_prefactor": 14.4}, {"step": "CH2* + CH* → CH2CH*", "rev-vdW-DF2": [-1.36, 0.74, 5.1, 6.4, 7.4], "r²SCAN+rVV10": [-1.3, 0.92, 3.2, 4.9, 6.1], "optB88-vdW": [-1.41, 0.77, 4.8, 6.2, 7.2], "RPBE": [-1.6, 0.79, 4.6, 6.1, 7.1], "bonds_at_the_saddle": "C–C 2.14 Å", "log10_prefactor": 13.0}, {"step": "CH2CH* → C2H2* + H*", "rev-vdW-DF2": [-0.04, 1.46, -2.0, 0.4, 2.1], "r²SCAN+rVV10": [-0.2, 1.48, -2.3, 0.2, 1.9], "optB88-vdW": [0.0, 1.58, -3.3, -0.7, 1.2], "RPBE": [0.0, 1.65, -4.1, -1.3, 0.7], "bonds_at_the_saddle": "C–H 1.39 Å", "log10_prefactor": 13.2}, {"step": "C2H2* → C2H2(g)", "rev-vdW-DF2": [2.28, 2.28, -6.7, -2.6, 0.3], "r²SCAN+rVV10": [2.59, 2.59, -10.0, -5.3, -2.1], "optB88-vdW": [2.25, 2.25, -6.4, -2.3, 0.5], "RPBE": [1.87, 1.87, -2.3, 1.0, 3.3], "log10_prefactor": 17.5}, {"step": "2 H* → H2*", "times": "5", "rev-vdW-DF2": [1.23, 1.66, -3.5, -0.6, 1.4], "r²SCAN+rVV10": [1.59, 1.9, -6.1, -2.7, -0.3], "optB88-vdW": [1.2, 1.7, -4.0, -1.0, 1.1], "RPBE": [1.2, 1.7, -3.9, -0.9, 1.2], "bonds_at_the_saddle": "H–H 0.98 Å", "log10_prefactor": 14.0}, {"step": "H2* → H2(g)", "times": "5", "rev-vdW-DF2": [0.05, 0.05, 11.8, 11.7, 11.6], "r²SCAN+rVV10": [0.05, 0.05, 11.8, 11.8, 11.7], "optB88-vdW": [0.07, 0.07, 11.6, 11.5, 11.5], "RPBE": [-0.01, 0.0, 12.4, 12.3, 12.1], "log10_prefactor": 12.2}, {"step": "Pt* → Pt(s)", "reaction_energy_eV": {"rev-vdW-DF2": -0.51, "r²SCAN+rVV10": -0.51, "optB88-vdW": -0.49, "RPBE": -0.42}}, {"step": "Pt(s) + Si* → PtSi(s)", "reaction_energy_eV": {"rev-vdW-DF2": -1.54, "r²SCAN+rVV10": -1.6, "optB88-vdW": -1.52, "RPBE": -1.53}}]}, {"dose": "SiH3CH3", "sum": "CH2CCHCHCHCHCC* + SiH3CH3(g) → 9/2 C2H2(g) + 3/2 H2(g) + Si*", "steps": [{"step": "CH2CCHCHCHCHCC* → CH2CCHCH* + CHCHCC*", "rev-vdW-DF2": [-0.12, 2.01, -8.5, -4.9, -2.4], "r²SCAN+rVV10": [-0.32, 2.06, -9.0, -5.3, -2.7], "optB88-vdW": [-0.15, 2.09, -9.4, -5.6, -2.9], "RPBE": [-0.18, 2.44, -13.1, -8.7, -5.6], "bonds_at_the_saddle": "C–C 2.08 Å", "log10_prefactor": 12.8}, {"step": "CH2CCHCH* → CH2CCHC* + H*", "rev-vdW-DF2": [1.14, 2.3, -10.0, -5.9, -3.1], "r²SCAN+rVV10": [1.11, 2.42, -11.3, -7.0, -4.0], "optB88-vdW": [1.2, 2.39, -11.0, -6.8, -3.8], "RPBE": [1.23, 2.48, -11.9, -7.5, -4.4], "bonds_at_the_saddle": "C–H 1.74 Å", "log10_prefactor": 14.3}, {"step": "CH2CCHC* → CH2C* + CHC*", "rev-vdW-DF2": [0.94, 1.81, -3.8, -0.5, 1.8], "r²SCAN+rVV10": [0.91, 1.85, -4.3, -0.9, 1.4], "optB88-vdW": [0.8, 1.68, -2.4, 0.6, 2.7], "RPBE": [0.66, 1.68, -2.4, 0.6, 2.7], "bonds_at_the_saddle": "C–C 2.40 Å", "log10_prefactor": 15.3}, {"step": "CHCHCC* → CCHCC* + H*", "rev-vdW-DF2": [0.73, 1.8, -4.8, -1.7, 0.5], "r²SCAN+rVV10": [0.71, 1.91, -5.8, -2.6, -0.3], "optB88-vdW": [0.75, 1.89, -5.7, -2.5, -0.2], "RPBE": [0.99, 2.1, -7.9, -4.3, -1.7], "bonds_at_the_saddle": "C–H 1.48 Å", "log10_prefactor": 14.2}, {"step": "SiH3CH3(g) → SiH3CH3*", "rev-vdW-DF2": [-0.3, 0.0, 5.1, 5.0, 5.0], "r²SCAN+rVV10": [-0.33, 0.0, 5.1, 5.0, 5.0], "optB88-vdW": [-0.38, 0.0, 5.1, 5.0, 5.0], "RPBE": [0.17, 0.17, 1.1, 1.6, 2.0]}, {"step": "CCHCC* → CHC* + C2*", "rev-vdW-DF2": [1.48, 2.1, -8.1, -4.3, -1.6], "r²SCAN+rVV10": [1.42, 2.14, -8.6, -4.7, -2.0], "optB88-vdW": [1.41, 2.08, -7.9, -4.2, -1.5], "RPBE": [1.15, 2.03, -7.3, -3.7, -1.1], "bonds_at_the_saddle": "C–C 2.15 Å", "log10_prefactor": 14.2}, {"step": "SiH3CH3* → SiH2CH3* + H*", "rev-vdW-DF2": [-1.36, 0.35, 8.5, 9.1, 9.5], "r²SCAN+rVV10": [-1.66, 0.23, 9.8, 10.1, 10.4], "optB88-vdW": [-1.3, 0.45, 7.5, 8.2, 8.8], "RPBE": [-1.32, 0.42, 7.7, 8.4, 9.0], "bonds_at_the_saddle": "Si–H 1.71 Å", "log10_prefactor": 12.2}, {"step": "SiH2CH3* → SiHCH3* + H*", "rev-vdW-DF2": [-0.24, 0.65, 5.6, 6.7, 7.5], "r²SCAN+rVV10": [-0.37, 0.69, 5.1, 6.3, 7.2], "optB88-vdW": [-0.16, 0.72, 4.8, 6.1, 7.0], "RPBE": [-0.13, 0.89, 3.0, 4.6, 5.7], "bonds_at_the_saddle": "Si–H 2.32 Å", "log10_prefactor": 12.4}, {"step": "SiHCH3* → SiCH3* + H*", "rev-vdW-DF2": [-0.48, 0.39, 9.0, 9.7, 10.1], "r²SCAN+rVV10": [-0.51, 0.46, 8.3, 9.1, 9.7], "optB88-vdW": [-0.45, 0.44, 8.5, 9.3, 9.8], "RPBE": [-0.47, 0.49, 7.9, 8.8, 9.4], "bonds_at_the_saddle": "Si–H 2.35 Å", "log10_prefactor": 13.1}, {"step": "SiCH3* → CH3* + Si*", "rev-vdW-DF2": [-0.32, 1.45, -1.9, 0.7, 2.6], "r²SCAN+rVV10": [-0.52, 1.53, -2.7, 0.0, 2.0], "optB88-vdW": [-0.29, 1.46, -2.1, 0.6, 2.5], "RPBE": [-0.4, 1.46, -2.0, 0.6, 2.5], "bonds_at_the_saddle": "C–Si 2.05 Å", "log10_prefactor": 13.4}, {"step": "CH2C* → CHC* + H*", "rev-vdW-DF2": [-0.18, 0.81, 6.2, 7.4, 8.3], "r²SCAN+rVV10": [-0.32, 0.79, 6.5, 7.7, 8.5], "optB88-vdW": [-0.2, 0.86, 5.7, 7.1, 8.0], "RPBE": [-0.2, 0.88, 5.5, 6.9, 7.8], "bonds_at_the_saddle": "C–H 1.35 Å", "log10_prefactor": 14.6}, {"step": "CH3* → CH2* + H*", "values": "as above"}, {"step": "CH2* → CH* + H*", "values": "as above"}, {"step": "CH* → C* + H*", "times": "1/2", "rev-vdW-DF2": [0.71, 2.09, -7.6, -4.0, -1.4], "r²SCAN+rVV10": [0.61, 2.27, -9.5, -5.5, -2.7], "optB88-vdW": [0.77, 2.11, -7.8, -4.1, -1.5], "RPBE": [0.64, 2.21, -8.9, -5.0, -2.3], "bonds_at_the_saddle": "C–H 1.95 Å", "log10_prefactor": 14.4}, {"step": "C2* + H* → CHC*", "rev-vdW-DF2": [-0.89, 1.09, 1.9, 3.9, 5.2], "r²SCAN+rVV10": [-0.77, 1.2, 0.7, 2.9, 4.4], "optB88-vdW": [-0.93, 1.13, 1.5, 3.5, 5.0], "RPBE": [-1.04, 1.15, 1.3, 3.3, 4.8], "bonds_at_the_saddle": "C–H 1.63 Å", "log10_prefactor": 13.4}, {"step": "CH* + C* → CHC*", "times": "1/2", "note": "Its top isn't a converged saddle, but is held where a learned potential's was.", "rev-vdW-DF2": [-1.91, 0.75, 5.0, 6.4, 7.3], "r²SCAN+rVV10": [-1.85, 0.85, 3.9, 5.5, 6.6], "optB88-vdW": [-2.0, 0.57, 6.9, 7.9, 8.7], "RPBE": [-2.15, 0.75, 5.0, 6.4, 7.3], "log10_prefactor": 13.0}, {"step": "CHC* + H* → C2H2*", "times": "9/2", "rev-vdW-DF2": [-0.66, 1.56, -2.9, -0.1, 1.8], "r²SCAN+rVV10": [-0.61, 1.77, -5.2, -2.0, 0.2], "optB88-vdW": [-0.59, 1.62, -3.5, -0.7, 1.3], "RPBE": [-0.55, 1.6, -3.3, -0.5, 1.5], "bonds_at_the_saddle": "C–H 1.37 Å", "log10_prefactor": 13.5}, {"step": "C2H2* → C2H2(g)", "times": "9/2", "values": "as above"}, {"step": "2 H* → H2*", "times": "3/2", "values": "as above"}, {"step": "H2* → H2(g)", "times": "3/2", "values": "as above"}]}]}, "competing_reactions": {"fastest_steps_of_each_reactant_and_ligand": {"Pt(CH3)2(cod)*": [{"step": "Pt(CH3)2(cod)* → Pt(CH3)(cod)* + CH3*, with no saddle by assumption", "values": "as above"}, {"step": "Pt(CH3)2(cod)* → Pt(CH3)(cod)* + CH3*", "note": "Its top is the highest of several saddles.", "rev-vdW-DF2": [-1.43, 0.39, 8.5, 9.2, 9.7], "r²SCAN+rVV10": [-1.63, 0.42, 8.1, 8.9, 9.5], "optB88-vdW": [-1.37, 0.44, 8.0, 8.8, 9.4], "RPBE": [-1.61, 0.42, 8.2, 8.9, 9.5], "bonds_at_the_saddle": "Pt–C 2.29 Å", "log10_prefactor": 12.7}, {"step": "Pt(CH3)2(cod)* → Pt(CH3)2* + cod*", "note": "Its top is the highest of several saddles.", "rev-vdW-DF2": [-0.9, 3.6, 5.5, 6.8], "r²SCAN+rVV10": [-1.0, 1.13, 2.4, 4.5, 6.0], "optB88-vdW": [-0.87, 1.02, 3.4, 5.4, 6.7], "RPBE": [-1.72, 7.3, 8.5, 9.4], "bonds_at_the_saddle": "Pt–C 2.30 Å", "log10_prefactor": 14.4}, {"step": "Pt(CH3)2(cod)* → Pt(CH3)2(cod)(g)", "rev-vdW-DF2": [2.03, 2.03, -2.5, 1.2, 3.7], "r²SCAN+rVV10": [2.5, 2.5, -7.5, -3.0, 0.2], "optB88-vdW": [2.13, 2.13, -3.6, 0.3, 2.9], "RPBE": [0.22, 0.22, 13.0, 13.1, 13.1], "log10_prefactor": 19.0}], "SiH3CH3*": [{"step": "SiH3CH3* → SiH3CH3(g)", "rev-vdW-DF2": [0.3, 0.3, 12.0, 12.4, 12.6], "r²SCAN+rVV10": [0.33, 0.33, 11.7, 12.2, 12.4], "optB88-vdW": [0.38, 0.38, 11.1, 11.7, 12.0], "RPBE": [-0.17, 0.0, 13.0, 13.1, 13.1], "log10_prefactor": 15.0}, {"step": "SiH3CH3* → SiH2CH3* + H*", "values": "as above"}, {"step": "SiH3CH3* → SiH3* + CH3*", "rev-vdW-DF2": [-1.41, 1.23, -1.2, 0.9, 2.5], "r²SCAN+rVV10": [-1.71, 1.16, -0.5, 1.6, 3.0], "optB88-vdW": [-1.35, 1.33, -2.3, 0.1, 1.7], "RPBE": [-1.36, 1.54, -4.6, -1.8, 0.1], "bonds_at_the_saddle": "C–Si 2.43 Å", "log10_prefactor": 11.7}], "CH3*": [{"step": "CH3* → CH2* + H*", "values": "as above"}, {"step": "CH3* → CH3(g)", "rev-vdW-DF2": [3.03, 3.03, -14.7, -9.3, -5.6], "r²SCAN+rVV10": [3.08, 3.08, -15.2, -9.8, -6.0], "optB88-vdW": [2.99, 2.99, -14.3, -9.0, -5.3], "RPBE": [2.65, 2.65, -10.7, -6.0, -2.8], "log10_prefactor": 17.3}], "cod*": [{"step": "cod* → cyclo[CH2CH2CHCHCH2CHCHCH]* + H*", "rev-vdW-DF2": [-0.43, 1.09, 2.1, 3.9, 5.1], "r²SCAN+rVV10": [-0.61, 1.1, 2.0, 3.8, 5.1], "optB88-vdW": [-0.38, 1.22, 0.8, 2.8, 4.2], "RPBE": [0.26, 1.78, -5.1, -2.1, 0.0], "bonds_at_the_saddle": "C–H 1.44 Å", "log10_prefactor": 13.5}, {"step": "cod* → cod(g)", "rev-vdW-DF2": [1.95, 1.95, -1.8, 1.7, 4.1], "r²SCAN+rVV10": [2.31, 2.31, -5.6, -1.4, 1.4], "optB88-vdW": [1.98, 1.98, -2.1, 1.5, 3.9], "RPBE": [1.0, 1.0, 8.3, 10.0, 11.2], "log10_prefactor": 18.8}]}, "the_precursor_alone": {"about": "One dose and purge of the precursor on the clean face at 400 °C, in rev-vdW-DF2's simulation.", "gases_given_off_less_taken_up_per_nm2": {"H2(g)": 9.1, "CH3(g)": 4.0, "Pt(CH3)2(cod)(g)": -2.8, "C2H4(g)": 0.79, "CH4(g)": 0.012}, "left_on_each_nm2": {"CH2CCHCHCHCHCC*": 2.8}, "one_of_its_routes": "PtSi(s) + Pt(CH3)2(cod)(g) → Pt2Si(s) + CH2CCHCHCHCHCC* + 3 H2(g) + 2 CH3(g)", "steps": [{"step": "Pt(CH3)2(cod)(g) → Pt(CH3)2(cod)*", "values": "as above"}, {"step": "Pt(CH3)2(cod)* → Pt(CH3)(cod)* + CH3*, with no saddle by assumption", "values": "as above"}, {"step": "Pt(CH3)(cod)* → Pt(cod)* + CH3*", "values": "as above"}, {"step": "Pt(cod)* → Pt(cyclo[CH2CH2CHCHCH2CHCHCH])* + H*", "values": "as above"}, {"step": "Pt(cyclo[CH2CH2CHCHCH2CHCHCH])* → Pt* + cyclo[CH2CH2CHCHCH2CHCHCH]*", "values": "as above"}, {"step": "cyclo[CH2CH2CHCHCH2CHCHCH]* → cyclo[CH2CHCHCHCH2CHCHCH]* + H*", "values": "as above"}, {"step": "cyclo[CH2CHCHCHCH2CHCHCH]* → cyclo[CH2CHCHCHCHCHCHCH]* + H*", "values": "as above"}, {"step": "cyclo[CH2CHCHCHCHCHCHCH]* → cyclo[CCH2CHCHCHCHCHCH]* + H*", "values": "as above"}, {"step": "cyclo[CCH2CHCHCHCHCHCH]* → cyclo[CCH2CCHCHCHCHCH]* + H*", "values": "as above"}, {"step": "cyclo[CCH2CCHCHCHCHCH]* → cyclo[CCCH2CCHCHCHCH]* + H*", "values": "as above"}, {"step": "cyclo[CCCH2CCHCHCHCH]* → CH2CCHCHCHCHCC*", "values": "as above"}, {"step": "CH3* → CH3(g)", "times": "2", "values": "as above"}, {"step": "2 H* → H2*", "times": "3", "values": "as above"}, {"step": "H2* → H2(g)", "times": "3", "values": "as above"}, {"step": "Pt* → Pt(s)", "values": "as above"}, {"step": "2 PtSi(s) → Pt2Si(s) + Si*", "reaction_energy_eV": {"rev-vdW-DF2": 0.81, "r²SCAN+rVV10": 0.72, "optB88-vdW": 0.77, "RPBE": 0.7}}, {"step": "Pt(s) + Si* → PtSi(s)", "values": "as above"}]}, "by_thermodynamics": {"about": "Each reactant's most favourable overall reaction by itself or with the film, whatever its rate, among the calculated solids and this network's gases, by rev-vdW-DF2's free energy at 300 °C.", "Pt(CH3)2(cod)": {"reaction": "PtSi(s) + Pt(CH3)2(cod)(g) → Pt2Si(s) + 11/2 C(s) + 9/2 CH4(g)", "electronic energy, and free energy at 200, 300 and 400 °C with each gas at 1 bar, in eV": {"rev-vdW-DF2": [-5.23, -7.67, -8.12, -8.56], "r²SCAN+rVV10": [-5.54, -7.97, -8.42, -8.86], "optB88-vdW": [-5.32, -7.75, -8.21, -8.64], "RPBE": [-5.04, -7.47, -7.92, -8.36]}, "agreement": "The functionals agree on the sign at 300 °C, where they differ by up to 0.50 eV, or 6% of its mean size."}, "SiH3CH3": {"reaction": "SiH3CH3(g) → SiC(s) + 3 H2(g)", "electronic energy, and free energy at 200, 300 and 400 °C with each gas at 1 bar, in eV": {"rev-vdW-DF2": [-0.01, -1.2, -1.38, -1.57], "r²SCAN+rVV10": [0.08, -1.11, -1.29, -1.48], "optB88-vdW": [0.03, -1.17, -1.35, -1.53], "RPBE": [0.6, -0.59, -0.77, -0.96]}, "agreement": "The functionals agree on the sign at 300 °C, where they differ by up to 0.61 eV, or 51% of its mean size."}}, "decomposition_in_the_gas": {"method": "Single points in Gaussian bases in our DFT code, on PBE0-D3(BJ) structures, for the single steps that a search with the learned potential OrbMol-v2 found likeliest. Saddles have transition-state theory's rates, and bonds that break without one a ceiling, from rejoining at every collision. The rates are for 10 Pa of the vapour in 100 Pa of N2, and are forward ones alone, so less is lost where the products rejoin. Surfaces, chains and routes of several steps aren't counted, and can be far faster. Against 5 measured rates of silanes' and aluminium alkyls' eliminations at high pressure, the rates were off by a mean factor of 18.1 in ωB97M-V, 19.8 in PBE0-D3(BJ) and 86.0 in r²SCAN-D4. As free-energy barriers, in ωB97M-V, 8 differences between them of over 0.2 eV (0.68 on average) were 29% off, and 100% had the right sign. So ωB97M-V missed our pass mark (tenfold, with differences under 50% off and 85% right in sign). No transition metal's rate was checked, nor the slowing at low pressure. These rates aren't in the simulation.", "Pt(CH3)2(cod)": {"fastest_at_400_°C": "Pt(CH3)2(cod) → Pt(CH3)2 + cod", "doubts": ["The total lacks Pt(CH3)2(cod) → Pt(cod) + C2H6, which has no rate but may be faster.", "A cyclic diene can pass its hydrogens to the metal and on to another ligand, or lose them as H2, in several steps, which the total lacks."], "log10 of a ceiling on the calculated channels' forward rate per second at 200, 300 and 400 °C": {"ωB97M-V": [-5.3, -0.9, 2.2], "PBE0-D3(BJ)": [-5.6, -1.1, 2.0], "r²SCAN-D4": [-6.0, -1.4, 1.7], "ωB97M(2)": [-8.2, -3.2, 0.2], "CCSD(T)": [-5.4, -0.9, 2.2]}}, "SiH3CH3": {"fastest_at_400_°C": "SiH3CH3 → SiHCH3 + H2", "doubts": ["This molecule is one of the check's. At 915 °C and high pressure, ωB97M-V's rate for single molecules is 1.8 times too slow."], "log10 of the calculated channels' forward rate per second at 200, 300 and 400 °C": {"ωB97M-V": [-14.1, -9.2, -5.7], "PBE0-D3(BJ)": [-12.9, -8.2, -4.9], "r²SCAN-D4": [-12.6, -7.9, -4.7], "ωB97M(2)": [-15.1, -10.0, -6.4], "CCSD(T)": [-14.6, -9.5, -6.0]}}}}, "simulated_growth": {"about": "Simulated every 25 °C. Growth is the metal's atoms a nm² in the last cycle, and counts from 0.15. It's unlimited, as in chemical vapour deposition, if it's over 30 or if a dose of the precursor by itself still deposits over a quarter as much after 200 to 1,900 s of it, on the shared steps, which lack any traps or routes that this cycle's add. That deposit may then still be changing, by tenfold or more. What one reactant deposits otherwise is named at about that share, and etching is a net loss of the metal. Such rates assume an endless supply of gas. Self-limited growth needn't be saturated, since the cycle may clear the residues that stop a reactant by itself. A window is where growth is self-limited, the metal's share of the deposit is within 9 at.% of the film's, the precursor doesn't go on depositing with its residues, and no foreign solid is named. One is named only if it's favoured at the end of every dose (in unlimited growth, of the precursor's), among the elements and the incomplete set of compounds, nearly all binary, that were calculated. The face also has to hold over one atom a nm² of each of its foreign elements, even if only in whole ligands, so a solid may be favoured within a window too. Of several, the one that gains most for each of its atoms is named, though another may be more stable. Where the cycles swing, and no solid passes that test in all of them, one that passes it in over half of them is named. All four functionals put every checked deposition from a halide, a carbonyl or RuO4 too far uphill, by about half of its enthalpy's mean size, so a lack of growth, or etching, may be false even where they agree.", "doubt": "Any metal from the precursor by itself grows at this compound face's rates, though it would soon cover the face, so such growth may be false. The precursor's carbon has no sink in the model's main runs, so any that stays shuts the face, and limits the growth by assumption. A lack of deposition by the precursor alone, or a window's upper end, is therefore no sign that it's stable. In the other limit, if its carbon can also become graphite with no barrier, which may be too easy, the precursor alone first goes on depositing at 550 °C in rev-vdW-DF2. Only bare C atoms and chains become graphite, so any other fragments can jam the face, and delay that by over 100 K. Near or below the simulated amounts of Si*, DFT's layers rebuild the face or react, so their saturation is unsure, and a real face may go on reacting.", "rev-vdW-DF2": {"outcomes": {"50 to 200 °C": "no growth of PtSi", "225 to 600 °C": "no growth of PtSi, with solid C favoured", "625 to 650 °C": "self-limited growth, with solid C favoured"}, "°C": [100, 150, 200, 250, 300, 350, 400], "Pt in a cycle": [0, 0, 0, 0, 0, 0, 0], "Si in a cycle": [0, 0, 0, 0, 0, 0, 0], "Pt from the precursor alone, with no sink for its carbon": [0.0066, 0, 0, 0.012, 0, 0, 0], "Pt from the precursor alone, if its residues can form solids, and its carbon graphite, with no barrier": [0.0066, 0, 0, 0.012, 0, 0, 0], "still_changing_in_the_last_cycle": "250 °C", "where_the_layer_swings_from_cycle_to_cycle_so_that_the_last_ones'_mean_is_given": "650 °C", "C left in broken ligands by its first dose": [8.1, 10, 11, 11, 11, 17, 22], "at_400_°C_where_the_cycles_give_no_growth": {"left_on_each_nm2": {"Si*": 16, "CH2CCHCHCHCHCC*": 2.7, "CH2CCHCH*": 0.13, "CHCHCC*": 0.12}, "most_limiting_step": "None was found within a few cycles, but making CH2CCHC* → CH2C* + CHC* ten times faster both ways helps later. Over the last 20 of 200 more cycles the mean growth is 4.6e-06 with that haste, and 2.6e-06 without. No other step was followed so long."}}, "r²SCAN+rVV10": {"outcomes": {"50 to 250 °C": "no growth of PtSi", "275 to 650 °C": "no growth of PtSi, with solid C favoured"}, "°C": [100, 150, 200, 250, 300, 350, 400], "Pt in a cycle": [0, 0, 0.0083, 0, 0, 0, 0], "Si in a cycle": [0, 0, 0, 0, 0, 0, 0], "Pt from the precursor alone, with no sink for its carbon": [0, 0, 0.006, 0, 0, 0, 0], "Pt from the precursor alone, if its residues can form solids, and its carbon graphite, with no barrier": [0, 0, 0.006, 0, 0, 0, 0], "C left in broken ligands by its first dose": [0.85, 9.7, 11, 11, 17, 23, 23], "at_400_°C_where_the_cycles_give_no_growth": {"left_on_each_nm2": {"Si*": 16, "CH2CCHCHCHCHCC*": 2.9}, "most_limiting_step": "The face is still slowly filling with C, of which the doses remove less than they bring."}}, "optB88-vdW": {"outcomes": {"50 to 200 °C": "no growth of PtSi", "225 to 575 °C": "no growth of PtSi, with solid C favoured", "600 to 625 °C": "self-limited growth, with solid SiC favoured", "650 °C": "unlimited growth, with solid C favoured"}, "°C": [100, 150, 200, 250, 300, 350, 400], "Pt in a cycle": [0, 0, 0, 0, 0, 0, 0], "Si in a cycle": [0, 0, 0, 0.011, 0, 0, 0], "Pt from the precursor alone, with no sink for its carbon": [0.012, 0, 0, 0.014, 0, 0, 0], "Pt from the precursor alone, if its residues can form solids, and its carbon graphite, with no barrier": [0.012, 0, 0, 0.014, 0, 0, 0], "still_changing_in_the_last_cycle": "250 °C", "where_the_layer_swings_from_cycle_to_cycle_so_that_the_last_ones'_mean_is_given": "650 °C", "C left in broken ligands by its first dose": [8.6, 10, 11, 11, 12, 19, 23], "at_400_°C_where_the_cycles_give_no_growth": {"left_on_each_nm2": {"Si*": 16, "CH2CCHCHCHCHCC*": 2.9}, "most_limiting_step": "The face is still slowly filling with C, of which the doses remove less than they bring."}}, "RPBE": {"outcomes": {"50 to 200 °C": "no growth of PtSi", "225 to 550 °C": "no growth of PtSi, with solid C favoured", "575 °C": "self-limited growth, with solid C favoured", "600 to 650 °C": "unlimited growth, with solid C favoured"}, "°C": [100, 150, 200, 250, 300, 350, 400], "Pt in a cycle": [0, 0, 0, 0, 0.0075, 0, 0], "Si in a cycle": [0, 0, 0, 0, 0.0075, 0, 0], "Pt from the precursor alone, with no sink for its carbon": [0, 0, 0.0071, 0, 0.008, 0, 0], "Pt from the precursor alone, if its residues can form solids, and its carbon graphite, with no barrier": [0, 0, 0.0071, 0, 0.008, 0, 0], "still_changing_in_the_last_cycle": "300 °C", "C left in broken ligands by its first dose": [0, 0, 0.035, 0.86, 4.3, 4.2, 4.2], "at_400_°C_where_the_cycles_give_no_growth": {"left_on_each_nm2": {"Si*": 10, "CH2CCHCHCHCHCC*": 2.5}, "most_limiting_step": "Pt(CH3)2(cod)* → Pt(CH3)2* + cod*, in the dose and purge of Pt(CH3)2(cod). Its barrier on the bare face is 0.67 eV. Made ten times faster both ways, it raises the growth a few cycles later from 4.2e-05 to 0.00039, the most of 17 tried that pile up no residue. Over the last 20 of 200 more cycles the mean growth is 0.00039 with that haste, and 4e-05 without."}}, "rev-vdW-DF2, if every adsorbate crowds every other": {"50 to 375 °C": "no growth of PtSi", "400 to 600 °C": "no growth of PtSi, with solid C favoured", "625 °C": "self-limited growth, off the film's composition, with solid C favoured", "650 °C": "self-limited growth, with solid C favoured"}}, "one_simulated_cycle": {"about": "Cycle 100 of rev-vdW-DF2's simulation at 625 °C, on each nm². Only the largest amounts are given.", "doses": [{"dose": "Pt(CH3)2(cod)", "gases_given_off_less_taken_up": {"H2(g)": 1.3, "Pt(CH3)2(cod)(g)": -0.49, "CH3(g)": 0.48, "C2H2(g)": 0.25, "C2H4(g)": 0.24}, "left_after_its_purge": {"Si*": 15, "CHCHCC*": 2.6, "CCHCC*": 1.7, "CH2CCHCHCHCHCC*": 0.16}, "change_in_solids": {"PtSi(s)": 0.42}}, {"dose": "SiH3CH3", "gases_given_off_less_taken_up": {"C2H2(g)": 1.7, "H2(g)": 0.71, "SiH3CH3(g)": -0.49, "CH3(g)": 0.47}, "left_after_its_purge": {"Si*": 16, "CCHCC*": 3.0, "CHCHCC*": 0.79}, "change_in_solids": {"PtSi(s)": 0.064}}], "atoms_still_piling_up_in_each_cycle": {"C": 0.031, "H": 0.016}}, "simulated_window_up_to_400_°C": {"rev-vdW-DF2": "none", "r²SCAN+rVV10": "none", "optB88-vdW": "none", "RPBE": "none", "agreement": "No functional has one.", "rev-vdW-DF2, if every adsorbate crowds every other": "none"}}